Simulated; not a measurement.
{"material": "amorphous Al₄₃Y₃₈Hf₁₉ oxide", "family": "amorphous high-κ oxides", "design": {"base": "Al", "second": "Hf", "second_percent": 19, "third": "Y", "third_percent": 38, "fourth": null, "fourth_percent": 0, "nitrogen": 0}, "nominal_atomic_percent": {"Al": 16.57, "Hf": 7.32, "O": 61.46, "Y": 14.64}, "method": "One cell of this glass, which learned potentials quenched from the melt and DFT then relaxed. One cell's values scatter about the glass's. Springs kept the hot anions from pairing. So fast a quench leaves more disorder than a real glass has, and the composition may really crystallise or unmix. VASP then calculated the cells in r²SCAN+rVV10 at one k-point, without spin. A cell counts as relaxed if no force is over 0.15 eV/Å. A learned potential proposes how the ions follow a strain or a field, and directions in which it slides are pinned. That can leave one cell's modulus a fifth too high. The moduli are Voigt's averages, an upper bound. Neighbours are counted within 1.32 times the cation's usual distance to its three nearest anions, and their means are over the cations. The mean bond length averages each kind of bond's median. The formation energy is from the elements' crystals and molecules, whose runs had their own cutoff and k-meshes, with no correction. The electrons' responses are plain r²SCAN's. The spectrum is of independent electrons on a finer mesh, with the empty bands raised by HSE06's shift. Tauc's line is fitted where α is 30,000 to 200,000 per cm, and no gap is given where it ends well below the cells' lowest transitions. The index is at 633 nm, from ε∞ in a finite field, with that spectrum's dispersion.", "check_against_measurements": {"summary": "Against measurements on dense films and bulk glasses of oxides and oxynitrides, this method's mean error, and its root-mean-square error in a change, were: density 1% low and 5% (45 cases); Young's modulus 18% low and 21% (29 cases); index 1% high and 3% (34 cases); dielectric constant κ 3% low and 37% (76 cases); Tauc gap 13% low and 23% (31 cases, and 1 with no value). Over amorphous materials of all sorts, they were 1% high and 2% for 50 bond lengths, and 1% high and 13% for 53 coordination numbers. No formation energy or thermal conductivity was compared.", "properties": {"density": {"bar": "met", "least_change_taken_as_resolved": "12%"}, "Young's modulus": {"bar": "missed, with an error in a change of 21% (23% among films), against a bar of 11% and 64% for predicting no change", "least_change_taken_as_resolved": "26%"}, "refractive index": {"bar": "missed, with an error in a change of 4.1% among films, against a bar of 3.5% and 19% for predicting no change", "least_change_taken_as_resolved": "7%"}, "dielectric constant κ": {"bar": "missed, with an error in a change of 37% (45% among films), against a bar of 15% and 90% for predicting no change", "least_change_taken_as_resolved": "57%"}, "Tauc gap": {"bar": "missed, with an error in a change of 23%, against a bar of 9% and 39% for predicting no change", "least_change_taken_as_resolved": "26%"}, "mean bond length": {"bar": "missed, with an error in a change of 2.7% among films, against a bar of 2% and 22% for predicting no change", "least_change_taken_as_resolved": "4%"}, "mean coordination number": {"bar": "missed, with an error in a change of 13% (15% among films), against a bar of 10% and 69% for predicting no change", "least_change_taken_as_resolved": "17%"}}}, "atoms_in_the_cell": {"Al": 16, "Hf": 8, "O": 61, "Y": 14}, "density_g_per_cm3": 5.583, "youngs_modulus_gpa": 126.355, "mean_coordination": 5.711, "mean_bond_length_angstrom": 2.096, "formation_energy_ev_per_atom": -3.592, "static_dielectric_constant": 14.402, "refractive_index": 1.904, "tauc_gap_ev": 5.772, "bulk_modulus_gpa": 130.417, "shear_modulus_gpa": 47.199, "electronic_dielectric_constant": 3.541, "hse06_gap_between_levels_at_gamma_ev": 5.63, "failures": [], "structure_from_the_learned_potential": {"cubic_cell_side_angstrom": 10.664, "positions_angstrom": {"Al": [[0.732, 0.733, 6.399], [9.41, 3.267, 0.583], [1.763, 7.135, 9.77], [3.955, 8.813, 2.938], [1.051, 1.652, 1.043], [8.32, 5.918, 6.216], [6.843, 5.338, 1.316], [3.777, 6.411, 4.533], [1.741, 8.626, 4.812], [5.73, 0.344, 3.265], [5.354, 5.173, 6.184], [2.731, 3.437, 5.264], [2.231, 1.006, 9.254], [8.242, 4.429, 8.748], [0.617, 6.642, 6.908], [5.034, 2.138, 5.661]], "Hf": [[9.125, 6.933, 3.352], [6.142, 10.236, 8.417], [4.765, 3.07, 8.484], [3.883, 6.549, 0.865], [9.092, 7.727, 9.301], [5.828, 6.777, 8.833], [4.358, 3.067, 1.88], [9.293, 8.961, 6.244]], "O": [[3.079, 7.721, 5.508], [5.032, 9.47, 4.184], [1.639, 7.523, 8.05], [9.662, 4.005, 9.678], [2.509, 2.24, 1.865], [3.71, 2.757, 6.659], [8.851, 2.281, 4.535], [7.729, 6.779, 1.922], [1.412, 2.055, 5.386], [8.867, 5.21, 4.58], [6.06, 1.93, 2.285], [0.057, 7.181, 10.225], [2.123, 9.172, 3.189], [6.938, 3.244, 8.887], [4.071, 7.563, 9.578], [9.507, 8.865, 3.038], [1.332, 0.161, 8.0], [3.385, 4.786, 1.698], [7.042, 8.419, 9.337], [4.126, 10.662, 2.315], [3.453, 7.005, 2.934], [9.0, 1.545, 0.569], [6.161, 3.621, 5.75], [7.781, 0.737, 8.776], [4.854, 5.021, 7.984], [1.873, 0.08, 0.154], [0.153, 6.657, 2.414], [2.041, 10.169, 5.646], [10.154, 10.484, 5.338], [2.261, 5.533, 10.24], [9.502, 6.873, 7.294], [3.896, 2.439, 4.151], [7.847, 6.03, 9.36], [5.644, 1.384, 7.368], [3.85, 10.628, 8.855], [1.422, 4.33, 4.336], [5.187, 8.617, 7.481], [2.344, 8.024, 0.574], [9.225, 9.248, 0.121], [10.037, 1.772, 7.191], [2.891, 2.637, 9.047], [9.763, 9.244, 8.132], [5.694, 5.939, 0.101], [8.223, 7.577, 5.16], [7.496, 9.834, 6.615], [4.921, 2.842, 10.621], [5.502, 6.395, 4.81], [0.443, 0.535, 2.328], [6.714, 6.291, 6.939], [6.255, 1.239, 4.755], [7.96, 3.971, 1.262], [0.721, 1.98, 9.958], [0.372, 7.722, 5.466], [8.622, 4.286, 7.013], [0.848, 4.923, 7.083], [7.232, 10.298, 2.637], [4.98, 8.294, 1.495], [0.177, 3.268, 1.521], [5.778, 4.587, 2.502], [3.66, 4.954, 5.458], [5.977, 10.481, 10.483]], "Y": [[7.811, 1.939, 6.808], [1.174, 4.005, 9.083], [3.003, 9.13, 7.419], [6.152, 8.31, 5.56], [9.856, 0.48, 9.307], [10.364, 3.591, 5.566], [3.861, 9.784, 0.22], [0.446, 8.815, 1.447], [7.125, 3.366, 3.715], [1.345, 4.854, 2.309], [7.176, 8.891, 1.056], [6.89, 1.813, 0.114], [9.192, 0.408, 3.336], [2.336, 0.779, 3.596]]}}, "structure_relaxed_by_dft": {"cubic_cell_side_angstrom": 10.667, "positions_angstrom": {"Al": [[0.729, 0.73, 6.402], [9.416, 3.255, 0.576], [1.791, 7.138, 9.771], [3.958, 8.823, 2.939], [1.053, 1.649, 1.045], [8.316, 5.921, 6.215], [6.854, 5.335, 1.303], [3.779, 6.417, 4.535], [1.741, 8.634, 4.81], [5.734, 0.349, 3.274], [5.353, 5.179, 6.188], [2.729, 3.446, 5.28], [2.237, 1.016, 9.256], [8.23, 4.414, 8.741], [0.617, 6.647, 6.909], [5.037, 2.144, 5.669]], "Hf": [[9.126, 6.937, 3.349], [6.147, 10.239, 8.427], [4.775, 3.071, 8.492], [3.888, 6.55, 0.876], [9.102, 7.723, 9.3], [5.828, 6.783, 8.832], [4.362, 3.061, 1.89], [9.299, 8.966, 6.237]], "O": [[3.088, 7.735, 5.505], [5.032, 9.482, 4.188], [1.639, 7.525, 8.05], [9.653, 3.981, 9.664], [2.509, 2.246, 1.868], [3.72, 2.768, 6.671], [8.85, 2.273, 4.53], [7.739, 6.771, 1.911], [1.425, 2.058, 5.409], [8.853, 5.216, 4.575], [6.068, 1.936, 2.298], [0.074, 7.175, 10.212], [2.134, 9.18, 3.189], [6.918, 3.244, 8.906], [4.048, 7.556, 9.573], [9.493, 8.872, 3.037], [1.331, 0.163, 8.006], [3.4, 4.787, 1.722], [7.052, 8.42, 9.323], [4.135, 0.015, 2.319], [3.457, 7.012, 2.936], [9.01, 1.527, 0.593], [6.157, 3.624, 5.758], [7.784, 0.735, 8.788], [4.857, 5.029, 7.99], [1.872, 0.091, 0.159], [0.158, 6.659, 2.423], [2.032, 10.176, 5.645], [10.154, 10.494, 5.335], [2.265, 5.531, 10.266], [9.503, 6.877, 7.287], [3.906, 2.451, 4.158], [7.849, 6.025, 9.351], [5.644, 1.377, 7.374], [3.843, 10.645, 8.862], [1.42, 4.317, 4.331], [5.187, 8.626, 7.49], [2.35, 8.027, 0.583], [9.227, 9.237, 0.115], [10.042, 1.769, 7.184], [2.891, 2.648, 9.056], [9.766, 9.242, 8.125], [5.699, 5.954, 0.101], [8.224, 7.581, 5.16], [7.503, 9.861, 6.612], [4.912, 2.818, 10.629], [5.505, 6.4, 4.811], [0.453, 0.535, 2.336], [6.712, 6.307, 6.941], [6.26, 1.241, 4.769], [7.956, 3.956, 1.239], [0.716, 1.983, 9.962], [0.374, 7.725, 5.462], [8.608, 4.287, 7.006], [0.843, 4.925, 7.086], [7.22, 10.299, 2.625], [4.978, 8.301, 1.498], [0.179, 3.268, 1.516], [5.79, 4.591, 2.492], [3.656, 4.965, 5.468], [5.977, 10.473, 10.486]], "Y": [[7.821, 1.867, 6.765], [1.173, 4.013, 9.09], [3.0, 9.138, 7.426], [6.151, 8.321, 5.566], [9.862, 0.469, 9.312], [10.362, 3.586, 5.577], [3.857, 9.794, 0.224], [0.45, 8.814, 1.451], [7.133, 3.39, 3.727], [1.352, 4.855, 2.302], [7.172, 8.883, 1.049], [6.894, 1.807, 0.128], [9.183, 0.424, 3.305], [2.334, 0.792, 3.607]]}}, "run_times": ["melt and quench on the learned potential PET-MAD-S 1.6 (with VASP's single points, to correct its pressure), 6 runs (99 to 101 atoms): 4,429 to 6,813 s each on 4 vCPUs (AMD EPYC, Intel Xeon).", "r²SCAN+rVV10 relaxation in VASP, 6 runs (99 to 101 atoms): 278 to 939 s each on 16 vCPUs (AMD EPYC, Intel Xeon).", "r²SCAN response to a field in VASP, 4 runs (99 to 101 atoms): 1,151 to 2,431 s each on 16 vCPUs (AMD EPYC).", "r²SCAN+rVV10 force constants in VASP, 4 runs (99 to 101 atoms): 497 to 940 s each on 16 vCPUs (AMD EPYC).", "r²SCAN+rVV10 elastic constants in VASP, 6 runs (99 to 101 atoms): 804 to 1,271 s each on 16 vCPUs (AMD EPYC, Intel Xeon).", "HSE06 levels in VASP, 4 runs (99 to 101 atoms): 166 to 231 s each on 16 vCPUs (AMD EPYC, Intel Xeon).", "r²SCAN optical spectrum in VASP, 4 runs (99 to 101 atoms): 773 to 1,086 s each on 16 vCPUs (AMD EPYC)."]}